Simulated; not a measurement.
{"formula": "Eu3US6", "space_group": "R-3", "property": "relaxed structure and formation energy", "method": {"name": "r²SCAN+rVV10", "program": "dft", "known_error": "On compounds of Pa to Cm in our tests, with or without rVV10, it missed over 50 measured formation enthalpies by 0.07 to 0.08 eV per atom and 147 volumes by 2.2% on average. Its competing phases and elements may have used any of our builds. Put on one zero, their energies agreed within 0.13 meV per atom in nine of ten, but about one magnetic run in fifty ended in another state."}, "notes": ["A learned potential took the relaxation's first steps, and DFT finished it. No distortion of lower symmetry was looked for, except any that an order of spins or orbitals brings, so the crystal may be unstable against one.", "The values with spin–orbit coupling rest on a further run, with no atom moved and the spins started along c. All the others leave it out. With Pa to Cm we haven't tested the coupling's effect on the formation energy against measurement, and it can differ much between functionals and between programs.", "The hull is built from a list of measured and predicted phases of these elements, in the same method. Most of those were relaxed by a learned potential and then loosely by DFT, which in a few left the potential's cell as it was.", "In our tests the cohesive energies of Th to Cm missed by up to 1 eV per atom.", "A label such as U1 counts that element's sites, in the structure's order.", "Our list of phases has no other structure of this formula, so none was compared.", "r²SCAN can make the volume of a compound of divalent Eu 5% too small.", "A partly filled 5f shell has several states in r²SCAN, and a calculation can end in one that is up to 0.1 eV per atom above the lowest, with another gap and another ranking of the magnetic orders.", "The moments on uranium are the spins alone, without the orbital moment, which opposes the spin and is usually as large or larger. The real moments on uranium, and their order, may be quite different, or they may vanish.", "Uranium has no stable isotope, so this crystal is radioactive.", "r²SCAN+rVV10 can give a metal moments that are too large, or that the real one lacks, and can choose the wrong order."], "caution": "Some of these results are doubtful; see the notes after them.", "values": {"formation_energy_eV_per_atom": -2.109, "energy_above_hull_meV_per_atom": 38, "cohesive_energy_eV_per_atom": 5.27, "band_gap_eV": 0.0, "states_at_fermi_level_per_eV_per_atom": 1.28, "unenhanced_sommerfeld_coefficient_mJ_per_K2_per_mol_of_atoms": 3.02, "density_g_per_cm3": 5.36, "volume_Å3_per_atom": 27.48, "magnetic_order": "ferromagnetic", "kind_of_order_is_decided_in_this_method": true, "net_moment_μB_per_formula_unit": 21.0, "formation_energy_with_spin_orbit_eV_per_atom": -2.128, "band_gap_with_spin_orbit_eV": 0.0, "states_at_fermi_level_with_spin_orbit_per_eV_per_atom": 1.5, "dimensions_of_bonding": 3, "is_polar": false, "nearest_neighbours_Å": {"U–S": 2.61, "Eu–S": 2.84}, "neighbours": {"Eu": "6 S at 2.84 to 2.91 Å", "U1": "6 S at 2.61 Å [US₆ octahedron]", "U2": "6 S at 2.63 Å [US₆ octahedron, angles 85 to 95°]", "S1": "1 U at 2.63 Å and 3 Eu (1 at 2.84 and 2 at 2.91 Å)", "S2": "1 U at 2.61 Å and 3 Eu (1 at 2.84, 1 at 2.85 and 1 at 2.90 Å)"}, "lowest_mixture_of_other_formulas": [{"formula": "Eu5U3S12", "space_group": "P-62m", "share_of_atoms": 0.4, "formation_energy_eV_per_atom": -2.155, "structure_is_by_analogy": true}, {"formula": "Eu2US5", "space_group": "Pnma", "share_of_atoms": 0.32, "formation_energy_eV_per_atom": -2.051, "structure_is_by_analogy": true}, {"formula": "Eu3S4", "space_group": "I-43d", "share_of_atoms": 0.28, "formation_energy_eV_per_atom": -2.247, "structure_is_from": "the Materials Project"}], "energy_above_that_mixture_meV_per_atom": 38}, "structure": {"cell": {"a": 11.731, "c": 13.833}, "sites": [["Eu", "18f", 0.0499, 0.2713, 0.201], ["U", "3a", 0, 0, 0], ["U", "3b", 0, 0, 0.5], ["S", "18f", 0.0222, 0.2005, 0.3993], ["S", "18f", 0.0323, 0.1911, 0.8861]], "relaxed_in": "r²SCAN+rVV10", "before_relaxation": {"source": "a guess, made by putting other elements into another crystal's structure, and relaxing or resizing it with learned potentials", "space_group": "R-3", "cell": {"a": 11.811, "c": 13.97}, "sites": [["Eu", "18f", 0.0495, 0.2711, 0.2009], ["U", "3a", 0, 0, 0], ["U", "3b", 0, 0, 0.5], ["S", "18f", 0.0239, 0.2018, 0.4003], ["S", "18f", 0.031, 0.1894, 0.8854]]}}, "notes_on_the_results": {"notes": ["The states at the Fermi level are averaged over about 0.1 eV. Its bands overlap so little that this average may be what gives it most of them, so they and the Sommerfeld coefficient are only rough.", "Through its 6 S, Eu shares edges with 4 Eu and 2 U, and corners with 4 Eu (Eu–S–Eu 122 to 124°) and 2 U. Through its 6 S, each U shares edges with 6 Eu, and corners with 6 Eu.", "The formation energy is relative to distorted bcc Eu (antiferromagnetic in r²SCAN+rVV10), α-U and orthorhombic S₈.", "The relaxed crystal is itself among the listed phases, one built by analogy with a form of Ca₃UO₆.", "It has no gap, as the valence and conduction bands overlap, by at least 0.04 eV. r²SCAN puts europium's filled 4f states too high, which often closes a gap, and then makes its magnetic order unreliable. In that functional the crystal's electrons nearly fill whole bands, so the real one may well be a semiconductor. r²SCAN puts the filled 5f levels of uranium too high and the empty ones too low, which can close a gap, and then makes its magnetic order unreliable.", "Spin–orbit coupling's change in the states at the Fermi level is so large that it may come from a sharp peak in the density of states, and is then unreliable."]}, "run_times": {"relaxation_and_ground_state": ["The learned potential PET-OMat, first guess at the structure, which DFT may not use (20 atoms): 6 s on 4 vCPUs (AMD EPYC).", "r²SCAN+rVV10 single point, 17 runs (spin-polarised): from 16 s (20 atoms, 3×3×3 k-mesh) to 1.9 min (40 atoms, 50 k-points, light settings) on 16 vCPUs, summing to 14 min.", "r²SCAN+rVV10 relaxation, 2 runs (20 atoms, 81 k-points, spin-polarised): 2.1 min (2 steps) and 14 min (5 steps) on 16 vCPUs.", "r²SCAN+rVV10 single point with band energies, 2 runs (20 atoms, 196 k-points, spin-polarised): 67 s (bands at 11 k-points) and 89 s (bands at 78 k-points) on 16 vCPUs (Intel Xeon).", "r²SCAN+rVV10 single point with density of states (20 atoms, 54 k-points, 432-point k-mesh for the density of states, spin-polarised): 36 s on 16 vCPUs (Intel Xeon).", "r²SCAN+rVV10+SOC single point with density of states (20 atoms, 54 k-points, 432-point k-mesh for the density of states): 3.5 min on 16 vCPUs (Intel Xeon).", "Together these used 9.7 vCPU-hours."]}}